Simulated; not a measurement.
{"formula": "Cs3CaCe2S6", "space_group": "C2/m", "property": "relaxed structure and formation energy", "method": {"name": "r²SCAN+rVV10", "program": "dft", "known_error": "On compounds with a large volume per atom in our tests, it missed measured formation enthalpies by 0.06 eV per atom and volumes by 1.7% on average. Its competing phases and elements may have used any of our builds. Put on one zero, their energies agreed within 0.13 meV per atom in nine of ten, but about one magnetic run in fifty ended in another state."}, "notes": ["A learned potential took the relaxation's first steps, and DFT finished it. No distortion of lower symmetry was looked for, except any that an order of spins or orbitals brings, so the crystal may be unstable against one.", "The hull is built from a list of measured and predicted phases of these elements, in the same method. Most of those were relaxed by a learned potential and then loosely by DFT, which in a few left the potential's cell as it was.", "The states at the Fermi level are averaged over about 0.1 eV.", "A label such as Cs1 counts that element's sites, in the structure's order.", "The formation energy is relative to bcc Cs, fcc Ca, fcc Ce and orthorhombic S₈.", "Our list of phases has no other structure of this formula, so none was compared.", "r²SCAN leaves the 4f electron of trivalent Ce at the Fermi level, which can make an insulator a metal. A partly filled 4f shell has several states in r²SCAN, and a calculation can end in one that is up to 0.1 eV per atom above the lowest.", "r²SCAN+rVV10 can give a metal moments that are too large, or that the real one lacks, and can choose the wrong order.", "The moment on Ce is the spin alone, without the orbital moment, which opposes the spin and is usually larger."], "caution": "Some of these results are doubtful; see the notes after them.", "values": {"formation_energy_eV_per_atom": -2.051, "energy_above_hull_meV_per_atom": 0, "cohesive_energy_eV_per_atom": 4.69, "band_gap_eV": 0.0, "states_at_fermi_level_per_eV_per_atom": 0.9, "unenhanced_sommerfeld_coefficient_mJ_per_K2_per_mol_of_atoms": 2.12, "density_g_per_cm3": 4.17, "volume_Å3_per_atom": 30.26, "magnetic_order": "antiferromagnetic", "kind_of_order_is_decided_in_this_method": false, "net_moment_μB_per_formula_unit": 0.0, "dimensions_of_bonding": 3, "is_polar": false, "nearest_neighbours_Å": {"Ce–S": 2.8, "Ca–S": 2.88, "Cs–S": 3.46}, "neighbours": {"Cs1": "6 S (2 at 3.46 and 4 at 3.51 Å)", "Cs2": "6 S (2 at 3.47, 2 at 3.49 and 2 at 3.51 Å)", "Ca": "6 S (2 at 2.88 and 4 at 2.89 Å) [CaS₆ octahedron, angles 84 to 96°]", "Ce": "6 S (4 at 2.80 and 2 at 2.81 Å) [CeS₆ octahedron, angles 83 to 95°]", "S1": "2 Ce at 2.80 Å, 1 Ca at 2.88 Å and 3 Cs (1 at 3.46 and 2 at 3.49 Å)", "S2": "2 Ce at 2.80 and 2.81 Å, 1 Ca at 2.89 Å and 3 Cs (1 at 3.47 and 2 at 3.51 Å)"}, "lowest_mixture_of_other_formulas": [{"formula": "CsCeS2", "space_group": "P6_3/mmc", "share_of_atoms": 0.667, "formation_energy_eV_per_atom": -2.132, "structure_is_by_analogy": true}, {"formula": "CaS", "space_group": "Fm-3m", "share_of_atoms": 0.167, "formation_energy_eV_per_atom": -2.485, "structure_is_from": "the Materials Project"}, {"formula": "Cs2S2", "space_group": "Pbam", "share_of_atoms": 0.167, "formation_energy_eV_per_atom": -1.16, "structure_is_by_analogy": true}], "energy_above_that_mixture_meV_per_atom": -22}, "structure": {"cell": {"a": 7.244, "b": 12.537, "c": 8.351, "beta": 106.76}, "sites": [["Cs", "2a", 0, 0, 0], ["Cs", "4g", 0, 0.3375, 0], ["Ca", "2d", 0, 0.5, 0.5], ["Ce", "4h", 0, 0.167, 0.5], ["S", "4i", 0.2192, 0, 0.6831], ["S", "8j", 0.2327, 0.3287, 0.6852]], "relaxed_in": "r²SCAN+rVV10", "before_relaxation": {"source": "a calculated one from the Alexandria database", "space_group": "C2/m", "cell": {"a": 7.329, "b": 12.694, "c": 8.39, "beta": 106.9}, "sites": [["Cs", "2a", 0, 0, 0], ["Cs", "4g", 0, 0.337, 0], ["Ca", "2d", 0, 0.5, 0.5], ["Ce", "4h", 0, 0.1669, 0.5], ["S", "4i", 0.2172, 0, 0.6818], ["S", "8j", 0.233, 0.3281, 0.6835]]}}, "notes_on_the_results": {"notes": ["Through its 6 S, Ca shares edges with 6 Ce. Through its 6 S, Ce shares edges with 3 Ca and 3 Ce. That count leaves out Cs.", "The Cs₂S₂ in the mixture lies 13 meV per atom below a measured form, which is in space group Immm (COD 1529661).", "The relaxed crystal is itself among the listed phases, one from Alexandria.", "The magnetic order is undecided, since the states that were compared may fill their orbitals differently.", "Any gap is under 0.05 eV. Its Fermi level lies less than 0.1 eV above a gap of about 1.3 eV, with 2 electrons between them for every 24 atoms, and less than 0.1 eV below a gap of about 0.6 eV, with 2 holes between them for every 24 atoms."]}, "run_times": {"relaxation_and_ground_state": ["The learned potential PET-MAD, first guess at the structure, which DFT may not use (12 atoms): 12 s on 4 vCPUs (AMD EPYC).", "r²SCAN+rVV10 single point (12 atoms, 30 k-points, spin-polarised): 28 s on 4 vCPUs (Intel Xeon).", "r²SCAN+rVV10 single point, 20 runs: from 8 s (12 atoms, 100 k-points, light settings) to 2.0 min (24 atoms, 120 k-points, spin-polarised) on 16 vCPUs, summing to 9.2 min.", "r²SCAN+rVV10 relaxation (12 atoms, 100 k-points, spin-polarised, 4 steps): 18 s on 16 vCPUs (AMD EPYC).", "r²SCAN+rVV10 single point with band energies (24 atoms, 120 k-points, bands at 200 k-points, spin-polarised): 4.8 min on 16 vCPUs (Intel Xeon).", "Together these used 3.9 vCPU-hours."]}}